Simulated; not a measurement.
{"formula": "Er2MgGe2", "space_group": "P4/mbm", "property": "Bader charges", "method": {"name": "r²SCAN, with Bader's analysis of the density", "program": "our DFT code", "known_error": "In our tests on ten compounds of lanthanides with 4f in the core, our DFT code's charge on the lanthanide was 0.03 to 0.08 e higher than VASP's, and no other element's differed by more."}, "notes": ["A Bader charge is not an oxidation state: in a salt it's usually smaller, and in an alloy it also counts how the atoms share the space.", "Our own script averages the atoms' charges, and gives any maximum of the density on a bond between two like atoms of a non-metal or metalloid to those atoms.", "Electrons between the atoms, as in an electride, count as an atom's unless the density has a maximum there.", "The remaining notes are on the crystal's structure and ground state.", "Er is calculated as trivalent, with its 4f electrons held in the core, so their moment and levels are left out. Its PAW file is pslibrary's, regenerated with an added f projector that was set by agreement with VASP."], "values": {"mean_charges_e": {"Er": 1.41, "Mg": 1.06, "Ge": -1.94}, "mean_basin_volumes_Å3": {"Er": 17.9, "Mg": 11.5, "Ge": 30.2}}, "structure": {"cell": {"a": 7.178, "c": 4.188}, "sites": [["Er", "4g", 0.1775, 0.6775, 0], ["Mg", "2b", 0, 0, 0.5], ["Ge", "4h", 0.3763, 0.8763, 0.5]], "relaxed_in": "r²SCAN", "starting_structure": "a calculated one from the Materials Project"}, "ground_state": {"method": "r²SCAN", "program": "our DFT code", "energy_above_hull_meV_per_atom": 0, "magnetic_order_without_4f_moments": "none"}, "run_times": {"this_property": ["Our DFT code, r²SCAN single point with Bader charges (10 atoms, 400 k-points): 26 s on 4 vCPUs (AMD EPYC)."]}}